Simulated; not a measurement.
{"formula": "NiCu4Ga", "space_group": "C2/m", "property": "plasma frequency and Fermi velocity", "method": {"name": "r²SCAN", "program": "The DFT code and BoltzTraP2 26.3.1", "known_error": "In our tests on 28 metals, its plasma frequencies missed the measured ones by 13% in the median and were mostly too high, most of all in the magnets Fe and FeSn, at 1.7 and 2.6 times the measured."}, "notes": ["BoltzTraP2 interpolated the bands from 2018 irreducible k-points. The sums over the Fermi surface are at 300 K, without spin–orbit coupling. The plasma frequency is Drude's, unscreened. All electrons are taken to have one mean free path λ, which isn't calculated. Correlations that make electrons heavier are left out."], "structure": {"cell": {"a": 8.033, "b": 3.675, "c": 5.007, "beta": 108.92}, "sites": [["Ni", "2a", 0, 0, 0], ["Cu", "4i", 0.333, 0, 0.1625], ["Cu", "4i", 0.3334, 0, 0.672], ["Ga", "2c", 0, 0, 0.5]], "relaxed_in": "r²SCAN", "starting_structure": "a calculated one from the Alexandria database"}, "values": {"plasma_frequency_eV": 6.23, "rms_fermi_velocity_1e5_m_per_s": 6.78, "resistivity_times_mean_free_path_1e-16_ohm_m2": 9.31, "lowest_plasma_frequency_eV": 5.78, "highest_plasma_frequency_eV": 6.92, "resistivity_times_mean_free_path_along_best_axis_1e-16_ohm_m2": 8.15, "resistivity_times_mean_free_path_along_worst_axis_1e-16_ohm_m2": 11.1}, "ground_state": {"method": "r²SCAN", "program": "dft", "energy_above_hull_meV_per_atom": 48, "magnetic_order": "none"}, "notes_on_the_results": {"notes": ["The plasma frequency is 6.92 eV at 20° from a, 5.94 along b and 5.78 at 20° from the normal to the ab plane, with a root mean square of 6.23. On their own k-mesh, these sums have 0.38 states per eV and atom at the Fermi level.", "The resistivity times λ is 8.15 × 10⁻¹⁶ Ω m² at 14° from a, 9.10 along b and 11.1 at 14° from the normal to the ab plane, with a harmonic mean of 9.31."]}, "run_times": {"this_property": ["r²SCAN single point with band energies, 3 runs (6 atoms, 600 k-points): from 26 s (bands at 262 k-points) to 34 s (bands at 320 k-points) on 4 vCPUs (Intel Xeon), summing to 94 s.", "r²SCAN single point with band energies, 3 runs (6 atoms, 600 k-points): from 8 s (bands at 826 k-points) to 15 s (bands at 1,009 k-points) on 16 vCPUs, summing to 34 s.", "BoltzTraP2, band interpolation and Boltzmann transport, 3 runs (6 atoms, 5 bands): from 11 s (262 irreducible k-points) to 25 s (2,018 irreducible k-points) on 4 vCPUs (Intel Xeon), summing to 48 s.", "Together these used 19 vCPU-minutes."]}}